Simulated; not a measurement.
{"series": "The electrode's outermost Mo site at interface 1, in a stack of monoclinic HfO₂(010) between Mo(110) electrodes with 5.6 more O per nm², by what takes it", "what_changes": "what takes it", "about": "These values are gathered from the members' own records, and the series may have further members that aren't given here. A pair of members is compared in the methods that have both. The methods disagree on it if two put it in opposite orders, each by more than any stated margin, and it's otherwise too close to tell if one is within that margin. Signs are counted likewise. A percentage is null where the mean size is within the margin. Agreement between methods doesn't show that they're right.", "quantities": [{"quantity": "the formation energy at the electrode's Fermi level, with atoms from their elements, in eV"}, {"quantity": "the shift of the electron barrier at the nearer interface, in eV", "methods_and_checks": ["Plane-wave PAW DFT, with waves that fade out about a cutoff of 510 eV and end at 561, a shifted 2×2×1 k-mesh and 0.2 eV of Gaussian smearing, extrapolated to none. The meta-GGA r²SCAN relaxed all the atoms, and so did the screened hybrid HSE06 for a defect that was put over 3.5 Å into the oxide. The other values, with the meta-GGA LAK's and the GGA PBEsol's, are single points on r²SCAN's structures. Each functional's last run had a search for lower electronic states, and a free spin unless a note says otherwise. A hybrid gives the oxide the widest gap of these, and is the least suited to the metal. Against 10 measured barriers for electrons, in stacks with stoichiometric interfaces, HSE06 was 1.34 eV off on average (42% of their size), mostly too low. That failed our check, as it did no better between like cases than predicting no change. Against 8 measured barriers for electrons, in stacks with oxidised interfaces, HSE06 was 0.80 eV off on average (25% of their size), mostly too low. That failed our check, as it did no better between like cases than predicting no change. A defect's shift of the barrier had the measured sign in 9 of 9 cases in HSE06, as a median over sites, though 7 of those medians were under 0.1 eV. No formation energy or size of a shift was checked. The cell is neutral, so any charge on the defect comes from the electrodes, whose Fermi level sets it. Every value is for this cell's 9.4 × 10¹³ defects per cm², with no correction to a lone defect. Inside the oxide that density favours smaller charges, lowers a positive defect's levels and raises a negative one's. No value has vibrations or temperature. The site lies in the electrode's outer plane at interface 1, where Mo75 had nine Mo and two O."], "agreement": {"margin": 0.02, "all methods": {"on_each_pair's_order": {"agree": 1, "disagree": 0, "too_close_to_tell": 5}}, "LAK against HSE06": {"on_each_pair's_order": {"agree": 3, "disagree": 0, "too_close_to_tell": 3}, "mean_difference": 0.0, "mean_absolute_difference_as_percent_of_the_mean_size": null}, "r²SCAN against HSE06": {"on_each_pair's_order": {"agree": 1, "disagree": 0, "too_close_to_tell": 5}, "mean_difference": 0.0025, "mean_absolute_difference_as_percent_of_the_mean_size": null}, "PBEsol against HSE06": {"on_each_pair's_order": {"agree": 1, "disagree": 0, "too_close_to_tell": 5}, "mean_difference": 0.0, "mean_absolute_difference_as_percent_of_the_mean_size": null}}}]}